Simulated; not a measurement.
{"formula": "C18H32N8O6PtS4", "space_group": "P-1", "property": "spin–orbit splittings at the band edges", "method": {"name": "r²SCAN with spin–orbit coupling", "program": "dft", "known_error": "In our tests on 11 semiconductors with no atom heavier than tellurium, r²SCAN's split-off energies were typically 5% under the measured ones (in Carrier and Wei, arXiv:cond-mat/0403409), while its gaps are usually too narrow, and its spin splittings have had only one test against measurement (Sakano et al., arXiv:1205.3005)."}, "notes": ["The bands, and so the gap, were made self-consistent with spin–orbit coupling, with no atom moved.", "The crystal has an inversion, which with time reversal keeps every level twofold, so no band's spins are split.", "Coordinates of k are in the reciprocal axes of the conventional cell."], "caution": "The crystal's structure or ground state is in some doubt; see the notes after the results.", "structure": {"cell": {"a": 8.609, "b": 9.301, "c": 9.563, "alpha": 90.3, "beta": 114.79, "gamma": 104.37}, "sites": [["N", "2i", 0.0994, 0.3721, 0.1016], ["N", "2i", 0.1183, 0.1503, 0.371], ["N", "2i", 0.2551, 0.4777, 0.9661], ["N", "2i", 0.4219, 0.1944, 0.4993], ["H", "2i", -0.0054, 0.2913, 0.1003], ["H", "2i", 0.0054, 0.1207, 0.2705], ["H", "2i", 0.03, 0.7701, 0.5428], ["H", "2i", 0.142, 0.1661, 0.5996], ["H", "2i", 0.1102, 0.477, 0.2963], ["H", "2i", 0.1771, 0.6029, 0.1809], ["H", "2i", 0.1972, 0.3393, 0.5299], ["H", "2i", 0.1983, 0.4881, 0.7305], ["H", "2i", 0.289, 0.5794, 0.0291], ["H", "2i", 0.3222, 0.5003, 0.2966], ["H", "2i", 0.3486, 0.3813, 0.829], ["H", "2i", 0.3137, 0.7958, 0.3692], ["H", "2i", 0.3551, 0.7107, 0.5433], ["H", "2i", 0.4129, 0.197, 0.6024], ["H", "2i", 0.4185, 0.58, 0.8666], ["H", "2i", 0.4103, 0.9073, 0.5512], ["Pt", "1a", 0, 0, 0], ["C", "2i", 0.1071, 0.2259, 0.4981], ["C", "2i", 0.146, 0.3603, 0.987], ["C", "2i", 0.1823, 0.4954, 0.2249], ["C", "2i", 0.271, 0.1479, 0.3688], ["C", "2i", 0.3075, 0.4809, 0.8405], ["C", "2i", 0.3385, 0.8757, 0.9225], ["C", "2i", 0.378, -0.0001, 0.8362], ["C", "2i", 0.4051, 0.8049, 0.4912], ["C", "2i", 0.4645, 0.8715, 0.0831], ["O", "2i", 0.1974, 0.7741, 0.8571], ["O", "2i", 0.2782, -0.0037, 0.6978], ["O", "2i", 0.4388, 0.7609, 0.1516], ["S", "2i", 0.0613, 0.1955, 0.8623], ["S", "2i", 0.2842, 0.0932, 0.202]], "relaxed_in": "r²SCAN+rVV10", "starting_structure": "a measured one from the Crystallography Open Database"}, "values": {"r²SCAN_gap_without_the_coupling_eV": 1.51, "r²SCAN_gap_with_the_coupling_eV": 1.44, "valence_top_at": "near k = (0.04, −0.52, 0.1)", "conduction_bottom_at": "near k = (0.32, 0.08, −0.36)", "valence_spin_splitting_meV": 0, "valence_spin_splitting_coefficient_α_eV_Å": 0, "conduction_spin_splitting_meV": 0, "conduction_spin_splitting_coefficient_α_eV_Å": 0}, "ground_state": {"method": "r²SCAN+rVV10", "program": "dft", "energy_above_hull_meV_per_atom": 190, "magnetic_order": "none"}, "notes_on_the_results": {"notes": ["Without the coupling, neither edge is a threefold level that lies clear of the other bands, so no split-off energy is given.", "The remaining notes are on the crystal's structure and ground state.", "In our tests on crystals of molecules, so narrow a gap in r²SCAN+rVV10 was typically 25 to 40% narrower than HSE06's."]}, "run_times": {"this_property": ["r²SCAN single point, 2 runs (69 atoms): 20 s (18 k-points) and 38 s (72 k-points) on 16 vCPUs (Intel Xeon).", "r²SCAN single point with band energies, 2 runs (69 atoms, 18 k-points): 54 s (bands at 78 k-points) and 59 s (bands at 87 k-points) on 16 vCPUs.", "r²SCAN+SOC single point with band energies (69 atoms, 18 k-points, with a search for the band edges over many further k-points): 2.7 min on 16 vCPUs (Intel Xeon).", "Together these used 89 vCPU-minutes."]}}